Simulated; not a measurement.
{"formula": "CaAu2Zn2In", "space_group": "P-3m1", "property": "relaxed structure and formation energy", "method": {"name": "r²SCAN", "program": "our DFT code", "known_error": "On alloys and other crystals with few anions or none in our tests, it missed measured formation enthalpies by 0.05 eV per atom and volumes by 1.5% on average. Its competing phases and elements may have used any of our builds. Put on one zero, their energies agreed within 0.13 meV per atom in nine of ten, but about one magnetic run in fifty ended in another state."}, "notes": ["A learned potential took the relaxation's first steps, and DFT finished it. No distortion of lower symmetry was looked for, except any that an order of spins or orbitals brings, so the crystal may be unstable against one.", "The values with spin–orbit coupling rest on a further run, with no atom moved. All the others leave it out. In our tests on six compounds, our DFT code and VASP differed by 0.01 eV per atom on average in the coupling's effect on the formation energy.", "The hull is built from a list of measured and predicted phases of these elements, in the same method. Most of those were relaxed by a learned potential and then loosely by DFT, which in a few left the potential's cell as it was.", "In our tests the cohesive energies of 22 transition metals missed by 0.4 eV per atom on average, and a compound carries its elements' errors in proportion.", "The states at the Fermi level are averaged over about 0.1 eV.", "The formation energy is relative to fcc Ca, fcc Au, hcp Zn and tetragonal In.", "Our list of phases has no other structure of this formula, so none was compared."], "structure": {"cell": {"a": 4.48, "c": 6.912}, "sites": [["Ca", "1a", 0, 0, 0], ["Au", "2d", "1/3", "2/3", 0.2807], ["Zn", "2d", "1/3", "2/3", 0.7209], ["In", "1b", 0, 0, 0.5]], "relaxed_in": "r²SCAN", "before_relaxation": {"source": "a calculated one from the Alexandria database", "space_group": "P-3m1", "cell": {"a": 4.576, "c": 6.755}, "sites": [["Ca", "1a", 0, 0, 0], ["Au", "2d", "1/3", "2/3", 0.2734], ["Zn", "2d", "1/3", "2/3", 0.7276], ["In", "1b", 0, 0, 0.5]]}}, "values": {"formation_energy_eV_per_atom": -0.465, "energy_above_hull_meV_per_atom": 42, "cohesive_energy_eV_per_atom": 2.84, "band_gap_eV": 0.0, "states_at_fermi_level_per_eV_per_atom": 0.32, "unenhanced_sommerfeld_coefficient_mJ_per_K2_per_mol_of_atoms": 0.75, "density_g_per_cm3": 9.39, "volume_Å3_per_atom": 20.02, "magnetic_order": "none", "formation_energy_with_spin_orbit_eV_per_atom": -0.477, "band_gap_with_spin_orbit_eV": 0.0, "states_at_fermi_level_with_spin_orbit_per_eV_per_atom": 0.32, "dimensions_of_bonding": 3, "is_polar": false, "nearest_neighbours_Å": {"Au–Zn": 2.59, "Au–In": 3.0, "Ca–Zn": 3.23}, "neighbours": {"Ca": "6 Zn at 3.23 Å, 6 Au at 3.23 Å and 2 In at 3.46 Å", "Au": "4 Zn (3 at 2.59 and 1 at 3.04 Å), 3 In at 3.00 Å and 3 Ca at 3.23 Å", "Zn": "4 Au (3 at 2.59 and 1 at 3.04 Å), 3 In at 3.00 Å and 3 Ca at 3.23 Å", "In": "6 Au at 3.00 Å, 6 Zn at 3.00 Å and 2 Ca at 3.46 Å"}, "shortest_distances_of_other_pairs_Å": {"Au–Au": 3.99}, "lowest_mixture_of_other_formulas": [{"formula": "CaAu2Zn4", "space_group": "P4_2/mnm", "share_of_atoms": 0.527, "formation_energy_eV_per_atom": -0.439, "structure_is_from": "Alexandria"}, {"formula": "Ca2Au3In4", "space_group": "Pnma", "share_of_atoms": 0.315, "formation_energy_eV_per_atom": -0.626, "structure_is_from": "the Materials Project"}, {"formula": "Ca2Au6Zn3", "space_group": "R-3c", "share_of_atoms": 0.118, "formation_energy_eV_per_atom": -0.567, "structure_is_by_analogy": true}, {"formula": "AuIn2", "space_group": "Fm-3m", "share_of_atoms": 0.04, "formation_energy_eV_per_atom": -0.312, "structure_is_from": "the Materials Project"}], "energy_above_that_mixture_meV_per_atom": 42}, "notes_on_the_results": {"notes": ["No lower state came from starting with parallel spins."]}, "run_times": {"relaxation_and_ground_state": ["The learned potential PET-MAD, first guess at the structure, which DFT may not use (6 atoms): 12 s on 4 vCPUs (Intel Xeon).", "Our DFT code, r²SCAN single point, 5 runs (6 atoms): from 8 s (100 k-points, spin-polarised) to 13 s (320 k-points, spin-polarised, light settings) on 4 vCPUs (AMD EPYC), summing to 50 s.", "Our DFT code, r²SCAN relaxation (6 atoms, 450 k-points, 5 steps): 21 s on 4 vCPUs (AMD EPYC).", "Our DFT code, r²SCAN relaxation (6 atoms, 847 k-points, 5 steps): 6 s on 16 vCPUs (AMD EPYC).", "Our DFT code, r²SCAN single point with band energies (6 atoms, 450 k-points, bands at 254 k-points): 28 s on 4 vCPUs (AMD EPYC).", "Our DFT code, r²SCAN single point with density of states (6 atoms, 240 k-points, 1,920-point k-mesh for the density of states): 11 s on 4 vCPUs (AMD EPYC).", "Our DFT code, r²SCAN+SOC single point with density of states (6 atoms, 240 k-points, 1,920-point k-mesh for the density of states): 18 s on 16 vCPUs (AMD EPYC).", "Together these used 15 vCPU-minutes."]}}